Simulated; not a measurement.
{"formula": "V2WO8", "space_group": "Cm", "property": "band gap under pressure", "method": {"name": "r²SCAN, from cells of slightly less and more volume with the shape and atoms relaxed, at 0 K", "program": "dft", "known_error": "In our tests of r²SCAN on nine mostly stiff crystals without moments, the gap's dE/d ln V was on average 1.0 eV from the measured one and its dE/dP 7 meV per GPa, though a soft crystal's error per GPa can be many times that."}, "notes": ["The slopes leave out spin–orbit coupling, which can change them.", "The remaining notes are on the crystal's structure and ground state.", "The gap in r²SCAN is typically 20 to 30% too narrow, by our tests."], "caution": "Some of these results are doubtful; see the notes after them.", "structure": {"cell": {"a": 18.967, "b": 3.665, "c": 4.107, "beta": 90.12}, "sites": [["V", "2a", 0, 0, 0], ["V", "2a", 0.3792, 0, 0.2066], ["W", "2a", 0.1899, 0, 0.0252], ["O", "2a", 0.0007, 0, 0.6158], ["O", "2a", 0.0908, 0, 0.0978], ["O", "2a", 0.1898, 0, 0.6052], ["O", "2a", 0.2884, 0, 0.1023], ["O", "2a", 0.3777, 0, 0.5907], ["O", "2a", 0.4806, 0, 0.0955], ["O", "2a", 0.6894, 0, 0.1147], ["O", "2a", 0.8981, 0, 0.112]], "relaxed_in": "r²SCAN", "starting_structure": "a calculated one from the Alexandria database"}, "values": {"gap_slope_with_pressure_meV_per_GPa": null, "gap_slope_with_log_volume_eV": null, "least_direct_gap_slope_with_log_volume_eV": 3.11, "hydrostatic_bulk_modulus_GPa": 64.8}, "ground_state": {"method": "r²SCAN", "program": "dft", "energy_above_hull_meV_per_atom": 23, "band_gap_eV": 1.62, "band_gap_with_spin_orbit_eV": 1.62, "magnetic_order": "none"}, "notes_on_the_results": {"notes": ["With 2% less and more volume (steps of 0.02 in ln V), and the shape and atoms relaxed, the pressure changes by +1.57 and −1.02 GPa, which is a bulk modulus of 64.8 GPa. Each 1% of volume changes a by −0.01%, b by 0.02% and c by 0.99%, and the angles too.", "The r²SCAN gap changes by −83 meV when squeezed and by +71 meV when stretched. Those make no single slope. The squeezed side alone gives a dE/d ln V of 4.16 eV and the stretched side 3.57, and neither counts as a result.", "The least direct gap changes by −63 meV when squeezed and by +62 meV when stretched, so its dE/d ln V is 3.11 eV and its dE/dP is −48.0 meV per GPa."]}, "run_times": {"this_property": ["r²SCAN relaxation in a fixed cell, 9 runs (11 atoms, 240 k-points): from 9 s (5 steps) to 17 s (8 steps) on 16 vCPUs (AMD EPYC), summing to 2.1 min.", "r²SCAN single point with band energies, 3 runs (11 atoms): from 9 s (60 k-points, bands at 56 k-points) to 11 s (80 k-points, bands at 51 k-points) on 4 vCPUs (AMD EPYC), summing to 30 s.", "Together these used 35 vCPU-minutes."]}}